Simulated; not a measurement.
{"formula": "AgI2Br4", "space_group": "P1", "property": "optical response and colour of a metal", "method": {"name": "r²SCAN+rVV10", "program": "dft", "known_error": "In our tests on 21 metals, its reflectance near 633 nm missed the measured one by 4 percentage points in the median, but by 19 to 28 in copper, TiN and AuAl₂, and in an earlier test by 38 in VN."}, "notes": ["The spectrum is that of independent particles, without local fields or spin–orbit coupling. The free electrons' damping isn't calculated, but taken as 0.1 eV. The transitions between bands are smeared by 0.1 eV, and their lifetimes, which would smooth peaks and dips, are left out.", "Local fields would change ε most for light polarised perpendicular to its layers.", "The lowest plasmon is taken as the first energy at which ε₁ rises through zero with an ε₂ under 2, or under 5 if that zero is sharp. The strongest peak of energy loss can lie far higher."], "caution": "The crystal's structure or ground state is in some doubt; see the notes after the results.", "values": {"unscreened_plasma_energy_of_free_electrons_eV": 2.0, "least_unscreened_plasma_energy_over_polarisations_eV": 0.36, "polarisation_of_plasmon_and_onset": "in the direction in which the crystal conducts best", "lowest_plasmon_eV": 4.54, "interband_onset_eV": 0.38, "width_of_clear_window_above_plasmon_eV": 0.06, "reflectance_percent": {"450 nm": 27, "550 nm": 27, "633 nm": 30, "650 nm": 32}, "permittivity_at_633_nm": {"ε1": 1.2, "ε2": 17}, "interband_ε2": {"0.5 eV": 4.3, "0.75 eV": 15, "1 eV": 6.1, "1.25 eV": 4.1, "1.5 eV": 8.2, "2 eV": 17, "3 eV": 3.4, "5 eV": 0.87}, "colour_CIELAB": {"L*": 60, "a*": 1, "b*": 2, "C*": 2}, "sunlight_absorbed_by_an_opaque_piece_percent": 65, "daylight_through_a_10_nm_film_percent": 73, "width_of_hyperbolic_range_eV": 0.81, "absorption_of_a_small_sphere_in_water_um2_per_um3": {"400 to 700 nm": 8.5, "700 to 1350 nm": 13}, "mean_interband_ε2_from_800_to_2500_nm": 7.8}, "structure": {"cell": {"a": 5.663, "b": 6.835, "c": 7.238, "alpha": 69.93, "beta": 64.8, "gamma": 97.19}, "sites": [["Ag", "1a", 0, 0, 0], ["I", "1a", 0.579, 0.4361, 0.6573], ["I", "1a", 0.9009, 0.1038, 0.3661], ["Br", "1a", 0.0778, 0.9281, 0.641], ["Br", "1a", 0.2808, 0.7426, 1.0073], ["Br", "1a", 0.4311, 0.5869, 0.361], ["Br", "1a", 0.7275, 0.2718, 1.0305]], "relaxed_in": "r²SCAN+rVV10", "starting_structure": "a calculated one from the Alexandria database"}, "ground_state": {"method": "r²SCAN+rVV10", "program": "dft", "energy_above_hull_meV_per_atom": 59, "magnetic_order": "none"}, "notes_on_the_results": {"notes": ["A reflectance is a flat surface's at normal incidence, and the colour is that of its mirror reflection in daylight. They and ε are means over polarisations. The film is free-standing, and the sunlight is AM1.5G. The sphere is far smaller than the wavelength, and a value for a range is a mean over photon energy.", "The crystal is so anisotropic that the film is calculated from the whole tensor of ε, and not from its mean. The film's value is the daylight that passes through flat grains which are much wider than the wavelength, averaged over all their orientations, for unpolarised light that falls face on. A single crystal 10 nm thick would pass 50 to 93%, depending on its orientation. A film whose grains are far smaller than its thickness would pass 57%, by Bruggeman's effective medium. We haven't tested either model of the grains against a measured film, and grains of a size between them can give a value outside both.", "The free electrons' plasma energy is 2.00 eV (3.2 at 4° from c, 1.2 at 40° from b and 0.4 at 56° from a). The plasmon is given for light polarised in the direction in which the crystal conducts best. That polarisation's ε₁ first rises through zero at 0.68 eV, but with an ε₂ of 15 that is too damped to count as a plasmon. The lowest zero that is sharp, or has little loss, is the plasmon at 4.54 eV.", "Up to 8 eV, the mean ε₂ of the transitions between bands has local peaks of 16 at 0.7 eV and 17 at 1.9 eV. For light polarised in the direction in which the crystal conducts best, the ε₂ of the transitions between bands first reaches 1 at 0.38 eV. It stays under 1 from the plasmon up to 4.60 eV, which is a clear window of 0.06 eV, less than the transitions are smeared by.", "At 633 nm, by axis, ε is −2.0 + 27i at 10° from c, 2.0 + 23i at 35° from b and 3.6 + 1.7i at 43° from a. Depending on the polarisation, the reflectance runs from 9 to 68%, a contrast of 58 points by the unrounded values.", "Between 0.5 and 5 eV, a small sphere of it in water absorbs with its most prominent peak at 4.34 eV, where its cross-section for each volume is 165 μm² per μm³ and ε is −3.5 + 0.95i for the polarisation that absorbs most. The sphere's plasmon needs ε₁ near −3.5 and a small ε₂.", "From 3.82 eV to 4.63 eV the crystal is hyperbolic: ε₁ is negative for one polarisation and positive for another, and in both larger in size than ε₂. The loss matters least at 4.24 eV, where ε is −4.6 + 1.1i at 34° from c and 4.1 + 0.09i at 54° from a. Its lower end is set by the negative ε₁, and just beyond it ε is −7.5 + 7.7i at 33° from c. Its upper end is set by the negative ε₁, and just beyond it ε is −1.4 + 1.4i at 32° from c. The next widest such range is from 0.92 to 1.69 eV.", "The remaining notes are on the crystal's structure and ground state.", "The crystal's relaxation moved far from the starting structure.", "By the formula's charges, there are holes on its Ag or its anions, which r²SCAN+rVV10 may spread too far. So the real crystal may have moments or a gap, as most other salts with such holes do in our calculations."]}, "run_times": {"this_property": ["r²SCAN+rVV10 single point with independent-particle optics (7 atoms, 288 k-points, 102 bands, k·p interpolation between the k-points): 32 s on 16 vCPUs (AMD EPYC)."]}}